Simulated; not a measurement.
{"formula": "Ba5Ag5Zn2", "space_group": "C2/m", "property": "core-level shift in X-ray photoemission", "of": {"line": "Zn 2p", "reference": "zinc, in space group 194"}, "method": {"name": "r²SCAN without spin–orbit coupling, with a core electron lifted to the Fermi level on one atom in a supercell of 36 atoms, and the valence electrons relaxed (ΔSCF). Our own script subtracts the reference crystal's result", "program": "VASP 6.6.1", "known_error": "In our tests on 43 lines of metals it missed the measured shifts by 0.3 eV on average, and Pd's and Pt's in intermetallics were about 0.6 too high."}, "notes": ["A positive shift is a higher binding energy than the reference's. The initial-state part is from the level's depth in the ground state, and the screening part is positive where the hole is screened less well than in the reference. Satellites, vibrations and surfaces are left out.", "The level's depth is from the crystal's own cell, and the screening part from two runs of the supercell with the same settings, with the hole and without. There the hole's atom is a species of its own, and the others may have softer PAW files.", "The reference was calculated at its measured structure."], "values": {"binding_energy_from_the_fermi_level_eV": 1021.48, "binding_energy_shift_eV": -0.32, "initial_state_part_eV": -0.21, "screening_part_eV": -0.11, "counted_from": "the Fermi level", "reference_counted_from": "the Fermi level"}, "structure": {"cell": {"a": 17.406, "b": 4.57, "c": 13.027, "beta": 130.97}, "sites": [["Ba", "2a", 0, 0, 0], ["Ba", "4i", 0.3122, 0, 0.4149], ["Ba", "4i", 0.3785, 0, 0.1814], ["Ag", "2c", 0, 0, 0.5], ["Ag", "4i", 0.0709, 0, 0.3278], ["Ag", "4i", 0.2988, 0, 0.8489], ["Zn", "4i", 0.3864, 0, 0.7347]], "relaxed_in": "r²SCAN", "starting_structure": "a calculated one from the Alexandria database"}, "ground_state": {"method": "r²SCAN", "program": "our DFT code", "energy_above_hull_meV_per_atom": 48, "magnetic_order": "none"}, "run_times": {"this_property": ["VASP, r²SCAN ground state with its core levels, 2 runs: 24 s (2 atoms, 8,750 k-points) and 11 min (12 atoms, 288 k-points) on 16 vCPUs.", "VASP, r²SCAN ΔSCF core-level binding energy from a ground state and a core-hole run, 2 runs (36 atoms): 4.3 min (4×4×4 k-mesh) and 10 min (24 k-points) on 16 vCPUs.", "Together these used 6.8 vCPU-hours.", "Its runs, timed or not, include those on its reference."]}}